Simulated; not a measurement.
{"formula": "Cu3Si", "space_group": "Pmmn", "property": "electric field gradients and quadrupole couplings", "method": {"name": "r²SCAN", "program": "dft", "known_error": "In our tests on 74 crystals, 83 quadrupole couplings of various elements lay typically 10% from the measured ones, and within 25% four times in five, though small ones can be far off."}, "notes": ["The gradients are for atoms at rest. Vzz is the tensor's principal value of largest size. A coupling is the size of eQVzz/h, for the isotope's tabulated quadrupole moment Q (Stone, IAEA, INDC(NDS)-0833, 2021). A site's number counts its element's sites in the structure's order."], "caution": "Some of these results are doubtful; see the notes after them.", "structure": {"origin_choice": 2, "cell": {"a": 4.083, "b": 5.134, "c": 4.44}, "sites": [["Cu", "2a", 0.25, 0.25, 0.1528], ["Cu", "4e", 0.25, 0.0008, 0.666], ["Si", "2b", 0.25, 0.75, 0.1816]], "relaxed_in": "r²SCAN", "starting_structure": "a calculated one from the Alexandria database"}, "values": {"sites": {"Cu1": {"Vzz_1e21_V_per_m2": -1.49, "asymmetry": 0.26, "Vzz_axis": "along c", "isotope": "63Cu", "quadrupole_coupling_size_MHz": 7.9, "highest_NQR_line_MHz": 3.99}, "Cu2": {"Vzz_1e21_V_per_m2": -0.53, "asymmetry": 0.53, "Vzz_axis": "at 70° to its shortest bond (to Si)", "isotope": "63Cu", "quadrupole_coupling_size_MHz": 2.84, "highest_NQR_line_MHz": 1.49}, "Si": {"Vzz_1e21_V_per_m2": 0.86, "asymmetry": 0.72}}}, "ground_state": {"method": "r²SCAN", "program": "dft", "energy_above_hull_meV_per_atom": 12, "magnetic_order": "none"}, "notes_on_the_results": {"notes": ["At Cu2, a coarser mesh of k-points changes the gradient by 5%.", "By Löwdin's projections, Cu1's d orbitals hold 9.74 electrons, and dxy + dx²−y² − (dxz + dyz)/2 − dz² is −0.02, with z along the axis of Vzz; Cu2's d orbitals hold 9.74 electrons, and dxy + dx²−y² − (dxz + dyz)/2 − dz² is −0.03, with z along the axis of Vzz. These counts move charge from anions to cations, so they compare only between sites with like neighbours, and to about 0.03 electron. A positive imbalance makes Vzz more positive, but uneven p orbitals, which aren't counted, often outweigh it.", "At Si, a coarser mesh of k-points may change the gradient by up to a quarter, or by 0.04 × 10²¹ V/m² where it is small."]}, "run_times": {"this_property": ["r²SCAN single point with electric field gradients, 2 runs (8 atoms): 10 s (1,980 k-points) and 21 s (4,004 k-points) on 16 vCPUs (AMD EPYC).", "r²SCAN single point (8 atoms, 896 k-points): 27 s on 4 vCPUs (AMD EPYC).", "Together these used 10 vCPU-minutes."]}}